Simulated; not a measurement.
{"formula": "Rb2CeSe3", "space_group": "C2/m", "property": "relaxed structure and formation energy", "method": {"name": "r²SCAN+rVV10", "program": "dft", "known_error": "On compounds with a large volume per atom in our tests, it missed measured formation enthalpies by 0.06 eV per atom and volumes by 1.7% on average. Its competing phases and elements may have used any of our builds. Put on one zero, their energies agreed within 0.13 meV per atom in nine of ten, but about one magnetic run in fifty ended in another state."}, "notes": ["A learned potential took the relaxation's first steps, and DFT finished it. No distortion of lower symmetry was looked for, except any that an order of spins or orbitals brings, so the crystal may be unstable against one.", "The hull is built from a list of measured and predicted phases of these elements, in the same method. Most of those were relaxed by a learned potential and then loosely by DFT, which in a few left the potential's cell as it was.", "A label such as Rb1 counts that element's sites, in the structure's order.", "The formation energy is relative to bcc Rb, fcc Ce and trigonal Se.", "Our list of phases has no other structure of this formula, so none was compared.", "r²SCAN leaves the 4f electron of trivalent Ce at the Fermi level, which can make an insulator a metal. A partly filled 4f shell has several states in r²SCAN, and a calculation can end in one that is up to 0.1 eV per atom above the lowest.", "The gap in r²SCAN+rVV10 is typically 20 to 30% too narrow, by our tests."], "caution": "Some of these results are doubtful; see the notes after them.", "values": {"formation_energy_eV_per_atom": -1.715, "energy_above_hull_meV_per_atom": 2, "cohesive_energy_eV_per_atom": 4.07, "band_gap_eV": 1.16, "gap_is_direct": true, "least_direct_gap_eV": 1.16, "density_g_per_cm3": 4.53, "volume_Å3_per_atom": 33.48, "magnetic_order": "none", "dimensions_of_bonding": 3, "is_polar": false, "nearest_neighbours_Å": {"Ce–Se": 2.88, "Rb–Se": 3.25}, "neighbours": {"Rb1": "6 Se (2 at 3.25 and 4 at 3.59 Å) [RbSe₆ octahedron, uneven bonds, angles 75 to 105°]", "Rb2": "6 Se (2 at 3.30 and 4 at 3.33 Å) [RbSe₆ octahedron, angles 81 to 99°]", "Rb3": "6 Se (2 at 3.31, 2 at 3.50 and 2 at 3.64 Å) [RbSe₆ octahedron, angles 74 to 110°]", "Ce": "6 Se (2 at 2.88 and 4 at 2.89 Å) [CeSe₆ octahedron, angles 79 to 98°]", "Se1": "2 Ce at 2.89 Å (101° apart) and 4 Rb (1 at 3.25, 1 at 3.30 and 2 at 3.50 Å)", "Se2": "2 Ce at 2.88 and 2.89 Å (100° apart) and 4 Rb at 3.31 to 3.64 Å"}, "lowest_mixture_of_other_formulas": [{"formula": "RbCeSe2", "space_group": "R-3m", "share_of_atoms": 0.667, "formation_energy_eV_per_atom": -2.017, "structure_is_from": "the Materials Project"}, {"formula": "Rb2Se2", "space_group": "Pbam", "share_of_atoms": 0.333, "formation_energy_eV_per_atom": -1.117, "structure_is_by_analogy": true}], "energy_above_that_mixture_meV_per_atom": 2}, "structure": {"cell": {"a": 7.703, "b": 13.304, "c": 8.256, "beta": 108.28}, "sites": [["Rb", "2a", 0, 0, 0], ["Rb", "2d", 0, 0.5, 0.5], ["Rb", "4g", 0, 0.3484, 0], ["Ce", "4h", 0, 0.168, 0.5], ["Se", "4i", 0.1899, 0, 0.6992], ["Se", "8j", 0.2404, 0.1898, 0.2949]], "relaxed_in": "r²SCAN+rVV10", "before_relaxation": {"source": "a calculated one, made by putting other elements into a structure from the Materials Project or the Crystallography Open Database and relaxing it with the learned potential PET-OMat", "space_group": "C2/m", "cell": {"a": 7.815, "b": 13.491, "c": 8.416, "beta": 108.22}, "sites": [["Rb", "2a", 0, 0, 0], ["Rb", "2d", 0, 0.5, 0.5], ["Rb", "4g", 0, 0.3466, 0], ["Ce", "4h", 0, 0.1677, 0.5], ["Se", "4i", 0.1859, 0, 0.698], ["Se", "8j", 0.2396, 0.1919, 0.2988]]}}, "notes_on_the_results": {"notes": ["Through its 6 Se, Ce shares edges with 3 Ce. That count leaves out Rb.", "The relaxed crystal is itself among the listed phases, one from Alexandria.", "No moments survive from a start with parallel spins.", "The band gap is direct, at Γ. The conduction bands are as low at the zone-boundary point k = (0, 0, 0.5), to within 0.01 eV. Here k is in the reciprocal axes of the conventional cell.", "Its Ce comes out tetravalent, with no moment, which is doubtful in a compound without N, O, F or Cl: in our tests Ce was trivalent in all 30 such compounds that had a gap and a measured structure, though most of their formulas ask for that. So the real crystal, if it exists, may have moments on Ce, and then a narrower gap or none, whatever the method's usual error."]}, "run_times": {"relaxation_and_ground_state": ["The learned potential PET-MAD, first guess at the structure, which DFT may not use (12 atoms): 11 s on 4 vCPUs (AMD EPYC).", "r²SCAN+rVV10 single point (12 atoms, 3×3×3 k-mesh, spin-polarised): 14 s on 4 vCPUs (AMD EPYC).", "r²SCAN+rVV10 single point (12 atoms, 100 k-points): 6 s on 16 vCPUs (AMD EPYC).", "r²SCAN+rVV10 relaxation (12 atoms, 3×3×3 k-mesh, 4 steps): 6 s on 16 vCPUs (AMD EPYC).", "r²SCAN+rVV10 single point with band energies (12 atoms, 3×3×3 k-mesh, bands at 72 k-points): 8 s on 16 vCPUs (AMD EPYC).", "r²SCAN+rVV10 single point with band energies (12 atoms, 3×3×3 k-mesh, bands at 21 k-points): 14 s on 4 vCPUs (AMD EPYC).", "Together these used 7.9 vCPU-minutes."]}}